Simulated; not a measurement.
{"formula": "Rb2CoV2O7", "space_group": "P-42_1m", "property": "magnetic ground state among collinear orders", "method": {"name": "r²SCAN+U (U = 2.3 eV on Co and 1 eV on V)", "program": "dft", "known_error": "On oxides and halides with a U in our tests, it told rightly whether a magnet has a net moment or is an antiferromagnet in 158 of 184, missed measured ordered moments by 0.3 μB on average, and gave an order to 10 of 11 that really have none. Its competing phases and elements may have used any of our builds. Put on one zero, their energies agreed within 0.13 meV per atom in nine of ten, but about one magnetic run in fifty ended in another state."}, "notes": ["The moments are spins alone, and a site's is that within a sphere whose radius is about 0.4 of its atom's shortest bond.", "A label such as O3 counts that element's sites, in the structure's order.", "In our tests on oxides, the gap in r²SCAN with a U missed measured ones by 0.5 eV on average, and was about as often too wide as too narrow."], "caution": "Some of these results are doubtful; see the notes after them.", "structure": {"cell": {"a": 8.509, "c": 5.903}, "sites": [["Rb", "4e", 0.1602, 0.6602, 0.4909], ["Co", "2a", 0, 0, 0], ["V", "4e", 0.358, 0.858, 0.0447], ["O", "2c", 0, 0.5, 0.8588], ["O", "4e", 0.3538, 0.8538, 0.7659], ["O", "8f", 0.0877, 0.1814, 0.8404]], "relaxed_in": "r²SCAN+U (U = 2.3 eV on Co and 1 eV on V)", "starting_structure": "a guess, made by putting other elements into another crystal's structure, and relaxing or resizing it with learned potentials"}, "values": {"magnetic_order": "ferromagnetic", "kind_of_order_is_decided_in_this_method": false, "net_moment_μB_per_formula_unit": 3.0, "magnetisation_T": 0.16, "site_moments_μB": {"Co": 2.5, "O3": 0.03}, "list_of_orders": [{"order": "spins opposed in all of the Co–Co pairs at 5.90 Å and none at 6.02 Å", "energy_meV_per_magnetic_atom": 0.0}, {"order": "parallel spins", "energy_meV_per_magnetic_atom": 0}, {"order": "spins opposed in all of the Co–Co pairs at 5.90 Å and half at 6.02 Å", "energy_meV_per_magnetic_atom": 0.4}, {"order": "spins opposed in none of the Co–Co pairs at 5.90 Å and half at 6.02 Å", "energy_meV_per_magnetic_atom": 0.4}]}, "ground_state": {"method": "r²SCAN+U", "program": "dft", "energy_above_hull_meV_per_atom": 0}, "notes_on_the_results": {"notes": ["By their coarse meshes of k-points, the list's energies can be several meV off.", "The lowest orders that were compared lie within 1 meV per magnetic atom of each other, so in this method the crystal would order only below about 10 K, if at all, unless other pairs of spins couple more strongly.", "The magnetic order is undecided, since the lowest states are too close to rank with confidence. One of them has opposed spins and no net moment, and the values are for another.", "This is the lowest state found from seven collinear starts. The list's distances and energies, per Co, are from rougher runs with fewer k-points, on the structure relaxed from parallel spins. With the full k-points, and relaxed only where that promised a gain, the best other state lies within 0.1 meV per Co of it. In the rougher runs, an opposed order at +0.8 meV per Co has a gap in r²SCAN+U that is 0.06 eV wider than parallel spins'. The list leaves out further states, from +0.8 up.", "The electrons with a U may settle in several states, and this is the lowest that a search found in this cell."]}}